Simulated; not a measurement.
{"formula": "Sm2O2Te", "space_group": "I4/mmm", "property": "infrared spectrum", "method": {"name": "r²SCAN, from the harmonic vibrations at Γ and the Born charges", "program": "our DFT code", "known_error": "In our tests of r²SCAN on 200 measured infrared and Raman lines of 41 crystals, half of the frequencies were within 1.6% and nine in ten within 7%, soft ones worst, but no intensity was compared with a measurement; none of those tests used our PAW files with 4f in the core."}, "notes": ["By symmetry, the optical modes are A1g + B1g + 2Eg, seen in Raman spectra alone; and 2A2u + 2Eu, seen in infrared spectra alone.", "Only a few kinds of bond are examined in naming a mode's motion, so it may also stretch others.", "The lines are at their harmonic, transverse frequencies. Stability away from Γ wasn't calculated. Intensities are areas, averaged over directions and for a mole of the formula as it's written. A relative one has the largest as 100, and is null where symmetry forbids the line. Brackets give the direction of the field that is absorbed. Only the main shares of the kinetic energy are given.", "The values leave out spin–orbit coupling.", "The remaining notes are on the crystal's structure and ground state.", "Sm is calculated as trivalent, with its 4f electrons held in the core, so their moment and levels are left out. Its PAW file is pslibrary's, regenerated with an added f projector that was set by agreement with VASP.", "Sm's empty 4f level may really lie below the conduction band, and narrow the gap.", "The gap in r²SCAN is typically 20 to 30% too narrow, by our tests.", "The ground state's values with spin–orbit coupling are our DFT code's without it, plus the changes that VASP finds in r²SCAN, since our DFT code can't add it with our PAW files that hold 4f electrons in the core."], "values": {"infrared_active_lines": 4, "strongest_line_cm-1": 358, "its_intensity_km_per_mol": 2666, "total_intensity_km_per_mol": 4131, "highest_polar_longitudinal_frequency_cm-1": 546, "lines": [{"frequency_cm-1": 67, "symmetry": "Eu (⊥ c)", "relative_intensity": 8, "raman_active": false, "kinetic_energy": "Te 72%, Sm 26%"}, {"frequency_cm-1": 102, "symmetry": "A2u (∥ c)", "relative_intensity": 4, "raman_active": false, "kinetic_energy": "Te 71%, Sm 29%"}, {"frequency_cm-1": 123, "symmetry": "Eg", "relative_intensity": null, "raman_active": true, "kinetic_energy": "Sm 99%"}, {"frequency_cm-1": 193, "symmetry": "A1g", "relative_intensity": null, "raman_active": true, "kinetic_energy": "Sm 100%"}, {"frequency_cm-1": 358, "symmetry": "Eu (⊥ c)", "relative_intensity": 100, "raman_active": false, "kinetic_energy": "O 92%", "motion": "stretches Sm–O"}, {"frequency_cm-1": 359, "symmetry": "B1g", "relative_intensity": null, "raman_active": true, "kinetic_energy": "O 100%", "motion": "stretches Sm–O"}, {"frequency_cm-1": 438, "symmetry": "A2u (∥ c)", "relative_intensity": 42, "raman_active": false, "kinetic_energy": "O 93%", "motion": "stretches Sm–O"}, {"frequency_cm-1": 497, "symmetry": "Eg", "relative_intensity": null, "raman_active": true, "kinetic_energy": "O 99%", "motion": "stretches Sm–O"}]}, "structure": {"cell": {"a": 4.003, "c": 12.748}, "sites": [["Sm", "4e", 0, 0, 0.339], ["O", "4d", 0, 0.5, 0.25], ["Te", "2a", 0, 0, 0]], "relaxed_in": "r²SCAN", "starting_structure": "a measured one from the Crystallography Open Database"}, "ground_state": {"method": "r²SCAN", "program": "our DFT code", "energy_above_hull_meV_per_atom": 0, "magnetic_order_without_4f_moments": "none"}, "notes_on_the_results": {"notes": ["The Born charges, as means over directions and each element's atoms, are 4.24 for Sm, −2.99 for O and −2.50 for Te. A line's dipole needn't follow from the mean Born charges, since their principal values run from −2.79 to −1.91 for Te."]}, "run_times": {"this_property": ["Our DFT code, r²SCAN DFPT Γ-point phonons, permittivity and Born charges with their ground state (5 atoms, 147 k-points, 256-point k-mesh for the field's response in a reduced basis, 1,440-point k-mesh for the sum of the electric susceptibility): 3.3 min on 4 vCPUs (AMD EPYC)."]}}